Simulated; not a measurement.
{"formula": "InSe", "space_group": "C2/m", "property": "point defect", "of": {"defect": "Br on Se's site"}, "method": {"name": "HSE06 supercell at one k-point, with the atoms held where r²SCAN+rVV10 left them after a search in PBEsol, and corrected for its size", "program": "VASP 6.6.1, with our DFT code for the band gap and the permittivities, and pydefect 0.10.1 for the correction", "known_error": "Twenty donors' levels were 0.13 eV from measured ones on average, but the eight deeper than 0.1 eV were 0.3 off and the worst 1.2."}, "notes": ["Charges from +1 to −1 were calculated, in a supercell of 48 atoms whose images lie 11.1 Å apart. There, at one mean-value k-point, away from Γ, VASP relaxed nine defect structures with PBEsol, and then, with r²SCAN+rVV10, the best at each charge that the defect held. A relaxation stops, often at its first step in the second functional, once it is predicted to gain under 4 meV more in the first or 8 meV in the second, and that gain is counted. One that runs out of steps may have up to 50 meV left. The size correction (after Kumagai and Oba) uses a static permittivity of 11 to 20 by axis.", "Only the nearest neighbours are listed, so longer bonds may be left out.", "A shallow level's depth isn't the hybrid's own, since the model takes its mass and permittivity from the study in r²SCAN.", "The remaining notes are on the crystal's structure and ground state.", "The gap in r²SCAN+rVV10 is typically 20 to 30% too narrow, by our tests."], "caution": "Some of these results are doubtful; see the notes after them.", "structure": {"cell": {"a": 11.752, "b": 4.106, "c": 4.711, "beta": 110.35}, "sites": [["In", "4i", 0.1131, 0, 0.4644], ["Se", "4i", 0.3424, 0, 0.8506]], "relaxed_in": "r²SCAN+rVV10", "starting_structure": "a calculated one from the Materials Project"}, "values": {"host_band_gap_eV": 1.58, "stable_charges": [1, 0], "transition_levels": [{"charges": "+1/0", "above_valence_band_eV": 1.56, "below_conduction_band_eV": 0.01, "kind": "shallow donor"}]}, "ground_state": {"method": "r²SCAN+rVV10", "program": "our DFT code", "energy_above_hull_meV_per_atom": 14, "magnetic_order": "none"}, "notes_on_the_results": {"notes": ["VASP then ran HSE06 on two of the defect's structures and on the perfect cell, with the atoms held. Those are the states that were stable in r²SCAN or might become so, and the hybrid hasn't tested any other charge. The valence-band top is the perfect cell's highest level, moved by r²SCAN's step from its k-point to the true top, and the gap of 1.6 eV is HSE06's by our DFT code.", "As the Fermi level rises through the gap, the defect's charge goes from +1 to 0. (+1/0) is shallow: no deeper state of its electron was found, and a hydrogen-like model with a calculated band mass of 0.26 free-electron masses binds it by roughly 0.015 eV. No negative state was found to be stable in the gap.", "Counting from the valence-band top, the study from r²SCAN+rVV10's energies, in the same gap, has (+1/0) shallow, about 0.015 eV from the conduction-band bottom by a hydrogen-like model.", "At a charge of +1, it has 3 In at 2.80 to 2.91 Å, where Se had 3 In at 2.68 Å.", "In HSE06 some of the charge is in a band at a charge of 0, so that state is left out.", "At a charge of −1 the extra electrons spread widely from each of the search's usual starting structures that settled in PBEsol, whose conduction band lies too low. So four distorted starting structures were relaxed again at a k-point where that band lies 0.51 eV higher. None gave a settled structure with those electrons localised in the gap. A DX centre isn't ruled out.", "These further numbers aren't settled. A state at a charge of 0 isn't counted, since some of the charge is in a band. If it is counted, then by HSE06's own states, at +1 and 0, (+1/0) lies 0.08 eV below the conduction-band bottom. The energy of so spread an electron depends on the cell. At its one k-point, the perfect crystal's lowest empty level lies 0.20 eV above the conduction-band bottom, and the electron gains up to 0.10 eV by exchange with itself.", "The remaining notes are on the crystal's structure and ground state.", "The crystal lies 14 meV per atom above another structure of this formula, one from the Materials Project in space group R3m."]}, "run_times": {"this_property": ["Our DFT code, r²SCAN single point, 2 runs (4 atoms): 6 s (100 k-points) and 10 s (360 k-points) on 4 vCPUs (AMD EPYC).", "Our DFT code, r²SCAN single point with band energies, 5 runs (4 atoms): from 6 s (100 k-points, bands at 11 k-points) to 10 s (100 k-points, bands at 156 k-points) on 4 vCPUs (AMD EPYC), summing to 38 s.", "Our DFT code, HSE06 single point with band energies (4 atoms, 147 k-points, bands at 8 k-points): 80 s on 16 vCPUs (AMD EPYC).", "Our DFT code, r²SCAN DFPT Γ-point phonons, permittivity and Born charges with their ground state (4 atoms, 147 k-points, 784-point k-mesh for the density and further k-points of its own for the field's response): 34 s on 16 vCPUs (AMD EPYC).", "pydefect, finite-size charge corrections, 9 runs: 2 s each on 4 vCPUs (AMD EPYC), summing to 18 s.", "Its runs, timed or not, include those on the perfect crystal, and the semilocal search for the defect's structures."]}}